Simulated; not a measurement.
{"formula": "HfTaMoO6", "space_group": "P-31c", "property": "magnetic ground state among collinear orders", "method": {"name": "r²SCAN+U (U = 2.7 eV on Mo)", "program": "dft", "known_error": "On oxides and halides with a U in our tests, it told rightly whether a magnet has a net moment or is an antiferromagnet in 158 of 184, missed measured ordered moments by 0.3 μB on average, and gave an order to 10 of 11 that really have none."}, "notes": ["The moments are spins alone, and a site's is that within a sphere whose radius is about 0.4 of its atom's shortest bond. That holds only a third to three quarters of a 4d or 5d ion's spin.", "The values with spin–orbit coupling rest on a further run, with no atom moved and the spins started along c. All the others leave it out.", "The gap in r²SCAN+U may be too narrow, but a U on Mo or W can also open a gap in a crystal that is really a metal."], "caution": "Some of these results are doubtful; see the notes after them.", "structure": {"cell": {"a": 5.299, "c": 8.934}, "sites": [["Hf", "2c", "1/3", "2/3", 0.25], ["Ta", "2d", "2/3", "1/3", 0.25], ["Mo", "2b", 0, 0, 0], ["O", "12i", 0.0133, 0.3512, 0.6315]], "relaxed_in": "r²SCAN+U (U = 2.7 eV on Mo)", "starting_structure": "a calculated one from the Alexandria database"}, "values": {"magnetic_order": "antiferromagnetic", "kind_of_order_is_decided_in_this_method": true, "net_moment_μB_per_formula_unit": 0.0, "site_moments_μB": {"Mo": [1.85, -1.85]}, "with_spin_orbit": {"sizes_of_spin_moments_μB": {"Mo": 1.85}}, "without_it_on_the_same_k_points": {"sizes_of_spin_moments_μB": {"Mo": 1.85}}, "list_of_orders": [{"order": "the ground state's order (spins opposed in all of the Mo–Mo pairs at 4.47 Å and none at 5.30 Å)", "energy_meV_per_magnetic_atom": -5.6}, {"order": "spins opposed in all of the Mo–Mo pairs at 4.47 Å and 2/3 at 5.30 Å", "energy_meV_per_magnetic_atom": -3.3}, {"order": "spins opposed in half of the Mo–Mo pairs at 4.47 Å and 2/3 at 5.30 Å", "energy_meV_per_magnetic_atom": -2.9}, {"order": "spins opposed in half of the Mo–Mo pairs at 4.47 Å and none at 5.30 Å", "energy_meV_per_magnetic_atom": -2.8}, {"order": "parallel spins", "energy_meV_per_magnetic_atom": 0}]}, "ground_state": {"method": "r²SCAN+U", "program": "dft", "energy_above_hull_meV_per_atom": 101}, "notes_on_the_results": {"notes": ["By their coarse meshes of k-points, the list's energies can be several meV off.", "Spins are opposed in all of the Mo–Mo pairs at 4.47 Å and in none at 5.30 Å. The spins form alternating (001) layers, 4.5 Å apart.", "This is the lowest state found from eight collinear starts. The list's distances and energies, per Mo, are from rougher runs with fewer k-points, on the structure relaxed from parallel spins. With the full k-points, and relaxed only where that promised a gain, this state lies 5.6 meV per Mo below parallel spins. The list leaves out further states, from −0.3 up."]}}